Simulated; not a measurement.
{"formula": "Mg3CdTe4", "space_group": "P-43m", "property": "a dopant's or impurity's charge states, levels and formation energy", "of": {"defect": "Li on Cd's site"}, "series": ["Guests on Cd's site in Mg3CdTe4 (P-43m)", "Li on Cd's site in different crystals"], "results": {"r²SCAN+rVV10": {"method": {"name": "r²SCAN+rVV10 supercell at one k-point, searched from several starting structures in PBEsol, corrected for its size, and set against HSE06's band edges, with the energies of the states that are stable or nearly so from a larger supercell of 96 atoms", "program": "VASP 6.6.1 for the supercells and the alignment of the band edges, and our DFT code for the host's permittivities, gap in HSE06 and competing phases, with our own scripts for the search, the relaxations and the size correction", "known_error": "As it's run here, 23 levels of single acceptors were 0.20 eV from measured ones on average, or 48% of their mean depth, and mostly too deep. It gave no value for 1 more, which may be the harder ones. The tests of the method as it's run here weren't blind: the calculation, and our rules for which values count, were refined after results on those cases had been seen, though nothing was fitted to them. With earlier builds and no larger supercell, a blind test missed our pass mark on 15 acceptors, whose depths were 0.20 eV from measured ones on average (75% of the mean depth), and mostly too large. Localised holes have come out as much as 0.8 eV too deep, which for Zn in Ga₂O₃ was 108% of the measured depth. Formation energies were checked only for 8 interstitial 3d metals in Si, and were 0.43 eV (16%) from measured ones on average, and mostly too low.", "formation_energies": "They are VASP's, all raised by 0.02 eV, which is our DFT code's difference from it on single points at a charge of −1, each with its own elements. That is because VASP's PAW files here are lighter."}, "values": {"host_band_gap_in_HSE06_eV": 2.75, "stable_charges": [0, -1], "further_charges_may_be_stable": true, "transition_levels": [{"charges": "0/-1", "rests_on": "the carrier's orbital in the distorted cell without it, which avoids self-interaction", "above_valence_band_eV": 0.58, "below_conduction_band_eV": 2.17, "kind": "hole localised at the defect"}], "formation_energy_with_fermi_level_at_valence_band_top_eV": {"+1": 1.27, "0": 1.07, "-1": 1.65}, "formation_energy_with_fermi_level_in_mid_gap_eV": 0.27, "growth_for_these_energies": {"favours_the_defect": "most", "chemical_potentials_from_elements_at_0_K_eV": {"Li": -1.72, "Cd": -0.94}, "in_equilibrium_with": ["solid CdTe from the Materials Project", "solid MgTe₂ from the Materials Project", "solid MgTe from the Materials Project", "solid Li₂Te from the Materials Project"]}, "unpaired_electrons": {"0": 1, "-1": 0}, "capture_of_a_carrier": {"charge_before": 0, "captures": "electron", "zero_phonon_line_eV": 2.17, "mean_phonon_energy_meV": 23, "huang_rhys_factor": 24.8, "classical_barrier_to_nonradiative_capture_eV": 1.15, "emission_peak_if_radiative_eV": 1.61, "emission_width_at_300_K_eV": 0.41}}, "bader_charges": {"method": "Bader's partition of r²SCAN+rVV10's density in our DFT code, on VASP's structures and spins, in units of e. They are usually much smaller than formal charges.", "by_the_cell's_charge": {"−1": {"guest": 0.88, "atom_that_it_replaces": 0.62, "nearest_neighbours": [{"element": "Te", "count": 4, "mean_charge": -1.6, "in_the_perfect_crystal": -1.36}]}}}, "second_code": {"method": "Our DFT code repeated the stable states in r²SCAN+rVV10 as single points on VASP's structures and spins, with its own PAW files and its own energies of the elements. It then searched each for a lower electronic state, with the spin free and the atoms held. The structures, the band edges, any change in a larger supercell and any hydrogen-like estimate are taken from the first calculation, so those aren't checked. For a localised carrier only the closed shell at its structure was repeated, since its energy is taken from that.", "levels_above_valence_band": {"(0/−1)": {"VASP_eV": 0.58, "dft_eV": 0.58, "difference_as_percent_of_the_gap": 0.1}}, "formation_energy_from_the_elements_in_mid_gap": {"VASP_eV": -0.53, "dft_eV": -0.51, "difference_as_percent": 3.8}, "search_by_charge": {"−1": "It found no state more than 0.05 eV lower."}}}, "HSE06": {"method": {"name": "HSE06 supercell at one k-point, with the atoms relaxed from where r²SCAN+rVV10 left them after a search in PBEsol, and corrected for its size, with r²SCAN+rVV10's changes of energy in a larger supercell of 96 atoms", "program": "Our DFT code, after the semilocal runs in VASP 6.6.1, with our own scripts for the search, the relaxations and the size correction", "known_error": "As it's run here, 22 levels of single acceptors were 0.12 eV from measured ones on average, or 29% of their mean depth. It gave no value for 2 more, which may be the harder ones. The tests of the method as it's run here weren't blind: the calculation, and our rules for which values count, were refined after results on those cases had been seen, though nothing was fitted to them. It usually binds a localised hole less deeply than the study in r²SCAN does."}, "values": {"host_band_gap_eV": 2.75, "stable_charges": [1, -1], "further_charges_may_be_stable": true, "transition_levels": [{"charges": "+1/-1", "above_valence_band_eV": 0.27, "below_conduction_band_eV": 2.48}]}}, "DD-RSH-CAM": {"method": {"name": "DD-RSH-CAM supercell at one k-point, with the atoms relaxed from where r²SCAN+rVV10 left them after a search in PBEsol, and corrected for its size, with r²SCAN+rVV10's changes of energy in a larger supercell of 96 atoms", "program": "Our DFT code, after the semilocal runs in VASP 6.6.1, with our own scripts for the search, the relaxations and the size correction", "known_error": "As it's run here, 20 levels of single acceptors were 0.53 eV from measured ones on average, or 122% of their mean depth, and mostly too deep. We count that as a miss. It gave no value for 4 more, which may be the harder ones. The tests of the method as it's run here weren't blind: the calculation, and our rules for which values count, were refined after results on those cases had been seen, though nothing was fitted to them. Localised holes have come out over 1 eV too deep, which for Li in MgO is over 150% of the measured depth."}, "values": {"host_band_gap_eV": 3.36, "stable_charges": [1, -1], "further_charges_may_be_stable": true, "transition_levels": [{"charges": "+1/-1", "above_valence_band_eV": 0.57, "below_conduction_band_eV": 2.79}]}}}, "formation_energy_from_the_elements_in_mid_gap": {"about": "The guest comes from its element at 0 K, and any atom that it replaces returns to its own, so no compound limits their chemical potentials. The Fermi level is in the middle of HSE06's gap, and each method has its own lowest charge there. The elements have r²SCAN's structures and magnetic orders in each method, but for weak moments and moves worth under 0.05 eV, and any change that r²SCAN found in a larger supercell is added in each. Unless it's noted otherwise, the r²SCAN and rev-vdW-DF2 values are VASP's, shifted by our DFT code's difference from it on single points in r²SCAN. The HSE06 value comes from the same code and supercells as its levels, with no dispersion forces. The rev-vdW-DF2 value comes from single points in VASP on r²SCAN's structures and spins, at each charge within 0.5 eV of the lowest in r²SCAN. HSE06's and rev-vdW-DF2's formation energies haven't been checked against measurements.", "r²SCAN+rVV10": {"program": "VASP, shifted towards our DFT code", "charge": -1, "energy_eV": -0.51}, "HSE06": {"program": "our DFT code", "charge": -1, "energy_eV": -0.42, "by_charge_with_fermi_level_at_valence_band_top_eV": {"+1": 0.42, "−1": 0.96}}, "rev-vdW-DF2": {"program": "VASP, shifted towards our DFT code", "charge": -1, "energy_eV": -0.58}, "agreement": {"on_the_sign": "they agree", "spread_eV": 0.16, "spread_as_percent_of_the_mean_size": 32}}, "explaining_quantities": {"about": "These are for the first supercell, and the charges that came out stable, except those whose energy is only an estimate. Each functional relaxes from the last one's structure, and stops once it's predicted to gain under 8 meV more (16 in r²SCAN, after its first step), so distances may be a few hundredths of an Å off its own minimum, or still the last one's. One k-point can split bonds that should be equal, by as much as 6% for a soft centre in a narrow gap, and so a splitting of that size doesn't show a real distortion. A guest's move off its site may be false too. Orbitals are Kohn–Sham ones at the supercell's one k-point, which misses the band edges, and count from that functional's own valence-band top with no correction for the cell's charge, so they aren't transition levels. The nearest atoms needn't all be bonded.", "host_band_edges_on_r²SCAN+rVV10's_structure_with_the_mean_potentials_aligned": {"r²SCAN+rVV10": {"valence_band_top_eV": 0.0, "conduction_band_bottom_eV": 2.4}, "HSE06": {"valence_band_top_eV": -0.29, "conduction_band_bottom_eV": 2.46}}, "host_static_permittivity_in_r²SCAN_principal_values": [7.9, 7.9, 7.9], "r²SCAN+rVV10": {"moments_and_shares": "within VASP's atomic spheres", "nearest_atoms_of_the_replaced_atom_Å": {"Te": [2.83, 2.83, 2.83, 2.83]}, "by_charge": {"0": {"nearest_atoms_Å": {"Te": [2.68, 2.69, 2.7, 3.4]}, "guest_off_its_site_Å": 0.25, "largest_move_of_a_host_atom_Å": 0.32, "percent_of_the_trapped_carrier_on_the_guest": 1}, "-1": {"no_atom_moved_in_this_functional": true, "nearest_atoms_Å": {"Te": [2.75, 2.75, 2.76, 2.76]}, "guest_off_its_site_Å": 0.02, "largest_move_of_a_host_atom_Å": 0.09, "the_cell's_moment_μB": 0, "highest_filled_orbital": {"eV": -0.11, "percent_on_the_guest": 2}, "lowest_empty_orbital": {"eV": 3.25, "percent_on_the_guest": 0}}}}, "HSE06": {"moments_and_shares": "Hirshfeld's and Voronoi's, in our DFT code", "nearest_atoms_of_the_replaced_atom_Å": {"Te": [2.83, 2.83, 2.83, 2.83]}, "by_charge": {"+1": {"nearest_atoms_Å": {"Te": [2.61, 2.62, 2.8, 2.82]}, "guest_off_its_site_Å": 0.53, "largest_move_of_a_host_atom_Å": 0.99, "the_cell's_moment_μB": 0, "highest_filled_orbital": {"eV": -0.2, "percent_on_the_guest": 2}, "lowest_empty_orbital": {"eV": 2.22, "percent_on_the_guest": 1}}, "-1": {"no_atom_moved_in_this_functional": true, "nearest_atoms_Å": {"Te": [2.75, 2.75, 2.76, 2.76]}, "guest_off_its_site_Å": 0.02, "largest_move_of_a_host_atom_Å": 0.09, "the_cell's_moment_μB": 0, "highest_filled_orbital": {"eV": -0.13, "percent_on_the_guest": 4}, "lowest_empty_orbital": {"eV": 3.7, "percent_on_the_guest": 1}}}}, "DD-RSH-CAM": {"moments_and_shares": "Hirshfeld's and Voronoi's, in our DFT code", "nearest_atoms_of_the_replaced_atom_Å": {"Te": [2.84, 2.84, 2.84, 2.84]}, "by_charge": {"+1": {"nearest_atoms_Å": {"Te": [2.61, 2.61, 2.8, 2.82]}, "guest_off_its_site_Å": 0.52, "largest_move_of_a_host_atom_Å": 0.97, "the_cell's_moment_μB": 0, "highest_filled_orbital": {"eV": -0.21, "percent_on_the_guest": 2}, "lowest_empty_orbital": {"eV": 2.67, "percent_on_the_guest": 1}}, "-1": {"no_atom_moved_in_this_functional": true, "nearest_atoms_Å": {"Te": [2.76, 2.76, 2.76, 2.76]}, "guest_off_its_site_Å": 0.02, "largest_move_of_a_host_atom_Å": 0.09, "the_cell's_moment_μB": 0, "highest_filled_orbital": {"eV": -0.13, "percent_on_the_guest": 5}, "lowest_empty_orbital": {"eV": 4.34, "percent_on_the_guest": 1}}}}}, "structure": {"host": {"relaxed_in": "r²SCAN+rVV10", "relaxed_by": "our DFT code", "cell": {"a": 6.458}, "sites": [["Mg", "3c", 0, 0.5, 0.5], ["Cd", "1a", 0, 0, 0], ["Te", "4e", 0.2529, 0.2529, 0.2529]], "starting_structure": "an ordered model of a disordered alloy, made by putting other elements into a structure from the Materials Project or the Crystallography Open Database and relaxing it with the learned potential PET-OMat"}, "defect_in_r²SCAN+rVV10": {"supercell_vectors_Å": [[6.458, -6.458, 6.458], [6.458, -6.458, -6.458], [6.458, 12.917, 0.0]], "the_16_nearest_atoms_from_the_guest_by_charge_Å": {"0": [["Te", -1.43, 1.44, -1.75], ["Te", -1.42, -1.77, 1.44], ["Te", 1.79, 1.42, 1.43], ["Te", 1.97, -1.96, -1.95], ["Mg", -3.02, -0.19, 3.05], ["Mg", 0.22, 3.04, 3.04], ["Mg", -3.04, 3.05, -0.19], ["Mg", -3.08, -0.11, -3.32], ["Mg", 0.11, 3.08, -3.32], ["Mg", 0.12, -3.34, 3.09], ["Mg", -3.08, -3.36, -0.08], ["Mg", 3.36, -0.11, 3.09], ["Mg", 3.37, 3.09, -0.08], ["Mg", 0.04, -3.44, -3.43], ["Mg", 3.45, -0.05, -3.43], ["Mg", 3.47, -3.45, -0.05]], "-1": [["Te", -1.59, -1.59, 1.58], ["Te", 1.58, -1.58, -1.61], ["Te", 1.59, 1.6, 1.58], ["Te", -1.58, 1.59, -1.6], ["Mg", -0.03, -3.19, 3.19], ["Mg", 3.18, 0.04, 3.19], ["Mg", -3.19, -0.02, 3.19], ["Mg", 3.19, -3.19, -0.06], ["Mg", -3.2, -3.19, 0.03], ["Mg", 3.19, 3.2, 0.03], ["Mg", 0.03, 3.21, 3.19], ["Mg", -3.19, 3.2, -0.06], ["Mg", 3.19, -0.04, -3.22], ["Mg", 0.04, -3.19, -3.22], ["Mg", -3.2, 0.06, -3.22], ["Mg", -0.06, 3.21, -3.22]]}}}, "notes": {"on all the methods": ["Charges from +3 to −1 were calculated, in a supercell of 48 atoms whose images lie 11.2 Å apart. There, at one mean-value k-point, away from Γ, VASP relaxed 36 defect structures with PBEsol, and then, with r²SCAN+rVV10, the best at each charge that the defect held. A relaxation stops, often at its first step in the second functional, once it is predicted to gain under 4 meV more in the first or 8 meV in the second (16 after its first step), and that gain is counted. One that runs out of steps may have up to 50 meV left. The size correction (after Kumagai and Oba) uses a static permittivity of 7.9. Of the structures in PBEsol, 16 began from random distortions, at charges of +1 and −1, and eleven of these came to no usable end. Where PBEsol left other forms near the best there, the lowest few were relaxed in r²SCAN+rVV10 too. Last, five in PBEsol began from the best structure of a nearby charge. That stage found no clearly lower state that is counted.", "Only the nearest neighbours are listed, so longer bonds may be left out.", "Every value leaves out spin–orbit coupling, which in r²SCAN+rVV10 narrows the host's gap by 0.26 eV (11%).", "The host was relaxed with its symmetry kept. On a coarser k-mesh that both codes took, VASP's gap with the supercell's PAW files differs from our DFT code's in HSE06 by −0.081 eV (−3.0%), and in DD-RSH-CAM by −0.085 eV (−2.5%). The conduction-band bottom is set by our DFT code's gap, so depths below it from VASP's cells would change by as much against VASP's own.", "DD-RSH-CAM's share of exact exchange comes from the electronic permittivity in r²SCAN, and wasn't made self-consistent. Fitted to the screening in the random-phase approximation on r²SCAN's bands, its inverse range is 1.11 Å⁻¹.", "The search can still miss a lower structure. In 91 settled defects of a random sample, twelve further random starting structures at each charge that they held lowered the least energy at some Fermi level by over 0.1 eV in 11, in r²SCAN's first supercell. The median of those falls was 0.4 eV (17% of the gap), and the largest 1.9 eV. Counting unstable charges too, 27 of 424 states fell by over 0.1 eV. This record's values include no such further random structures.", "To scale any error here, 0.1 eV is 3.6% of this crystal's gap in HSE06. The tests and other runs of ours that the methods' notes cite mostly used earlier builds of the programs."], "on r²SCAN+rVV10": ["Aligned by the mean electrostatic potential, HSE06's valence-band top lies 0.29 eV below r²SCAN+rVV10's, and its conduction-band bottom 0.06 eV above r²SCAN+rVV10's, whose gap is 2.40 eV with the supercell's settings. Unless it is said below, a deep level stays put while those edges move, so its depth changes by that edge's shift.", "With r²SCAN+rVV10, VASP also relaxed the states that are stable or nearly so in a larger supercell, of 96 atoms whose images lie 15.8 Å apart, and corrected them likewise. That changed their energies by −0.03 eV at +1, −0.02 eV at 0 with the hole trapped and −0.01 eV at −1. The results include those changes, while the structures and the relaxation that follows a capture are the first cell's. Any other charge takes the change of the nearest one that was repeated without a trapped carrier. Counting from the valence-band top, the first cell alone gave (0/−1) at 0.57 eV.", "At the level (0/−1) the hole is localised on a single Te (one with 1 Li and 3 Mg neighbours). Its energy is taken from the orbital that it empties, in the distorted cell with that orbital filled, since r²SCAN would spread it out, and moves with the valence-band top from r²SCAN to HSE06. It isn't known whether the defect can turn positive, since no starting structure put a second hole into the first one's distortion.", "At a charge of −1, it has 4 Te at 2.75 Å, where Cd had 4 Te at 2.83 Å. At a charge of 0 the defect has the localised hole. 69% of its orbital is on one Te. The Te's 3 bonds to Mg, of 2.75 Å, lengthen by 0.09 Å, and its bond to Li, of 2.75 Å, lengthens by 0.65 Å. The Te moves 0.43 Å relative to those neighbours.", "At a charge of +1 it or the atoms near it can rearrange, but the best such structure that was found misses being stable by 0.20 eV where it comes nearest: it has 4 Te at 2.63 to 2.84 Å, where Cd had 4 Te at 2.83 Å, and lies 0.5 Å off the site, and 2 Te atoms have moved 0.9 Å off their sites, and two Te have formed a bond of 2.83 Å.", "These energies put the crystal 1 meV per atom above its competing phases of other formulas, which is within the functional's error, so it is taken as level with them, which narrows the chemical potentials' range or fixes them.", "At a charge of 0 the defect can capture an electron from the conduction-band bottom, which frees 2.17 eV. The atoms then move, by 5.2 amu^½ Å in mass-weighted distance, and give 0.56 eV to phonons, so the emission peaks at 1.61 eV. Of that relaxation, 0.10 eV is the correction for the cell's size, mostly for the ions' polarisation beyond it. The motion and its forces are only those within the cell. By the forces that set off that motion, the phonons' mean energy is 23 meV, and so the Huang–Rhys factor is 25. That makes the band 0.27 eV wide at half its height in the cold, and 0.41 eV at 300 K. The two states' parabolas cross 1.2 eV up, which is the classical barrier to capture without light. Any error in HSE06's gap passes into these energies. Stiff modes rule the phonons' mean energy, so the Huang–Rhys factor is a lower bound. In our tests of an earlier version of this method in GaN, emission peaks were 0.15 to 0.9 eV too low, or 4 to 26% of its gap.", "With the Fermi level less than 1.10 eV below the conduction-band bottom its energy is below zero, so it would form until it had pushed the Fermi level back.", "HSE06 often makes so wide a gap too narrow, by a few tenths of an eV or, in the widest, by over 2 eV, so levels may lie further from one edge or both than is given, and one just inside the true gap may be missed. The edges' error also passes into the formation energies of charged states, and of those with a shallow or localised carrier.", "The chemical potentials rest on energies at 0 K in r²SCAN+rVV10, by our DFT code, of the elements, the host and any competing phases, each relaxed within its symmetry and searched for lower magnetic states in small cells. Those phases were picked from lists of known and predicted crystals by earlier calculations and learned potentials' estimates, so one may have been missed. Unmeasured cells that seem to be only the host with a little of the guest weren't counted."], "on HSE06": ["Our DFT code then relaxed the perfect cell and six of the defect's structures in HSE06, on the same lattice but without dispersion forces. The perfect cell's atoms hardly moved. The valence-band top and the gap of 2.75 eV are HSE06's by our DFT code for the crystal's own cell, whose atoms were relaxed likewise, but on a k-mesh and with its symmetry kept. That hardly changed the gap.", "At each structure's end our DFT code searched for a lower electronic state, with the net spin free. The atoms were held in that search, so it can miss a state that is lower only once they have moved. At a charge of +3 the state that counts is that search's, with two unpaired electrons, and lies 0.94 eV below the state with no net spin from which the search began, which is part of its gain on relaxing.", "With r²SCAN+rVV10, VASP also relaxed the states that are stable or nearly so in a larger supercell, of 96 atoms whose images lie 15.8 Å apart, and corrected them likewise. That changed their energies by −0.03 eV at +1, −0.02 eV at 0 and −0.01 eV at −1. HSE06 wasn't run in that cell, and its energies at those charges are given the same changes. Any other charge takes the change of the nearest one that was repeated without a trapped carrier. Where its own hole is spread and not trapped, that state takes the change of the one without it.", "As the Fermi level rises through the gap, the defect's charge goes from +1 to −1. (+1/−1) lies 0.27 eV above the valence-band top and 2.48 eV below the conduction-band bottom. It takes more than one electron at once, but there the charge 0 lies 0.06 eV higher, so near that a negative U isn't shown.", "Counting from the valence-band top, the study from r²SCAN+rVV10's energies, in the same gap, has (0/−1) at 0.58 eV. That study's energy at a charge of 0 isn't plain r²SCAN's, whose self-interaction tends to spread a carrier. The trapped hole's energy is taken from its orbital, as calculated in the same structure without that carrier.", "At a charge of −1, it has 4 Te at 2.75 Å, where Cd had 4 Te at 2.83 Å. At a charge of +1, it has 4 Te at 2.61 to 2.82 Å, where Cd had 4 Te at 2.83 Å, and lies 0.5 Å off the site, and 2 Te atoms have moved 1.0 Å off their sites, and two Te have formed a bond of 2.74 Å.", "The defect's own relaxation in HSE06 gained 0.96 eV at +3, 0.01 eV at +1, 0.00 eV at 0 and 0.00 eV at −1. With self-interaction taken out, the study in r²SCAN traps a hole 0.58 eV from the valence-band top, at a charge of 0. Methods can differ by half an eV or more on such a carrier, even on one structure.", "The following capture's numbers are only for information, and aren't settled, since one of its two states isn't counted as stable. At a charge of 0 the defect can capture an electron from the conduction-band bottom, which frees 2.55 eV. The atoms then move, by 5.2 amu^½ Å in mass-weighted distance, and give 0.56 eV to phonons, so the emission peaks at 1.99 eV. Of that relaxation, 0.10 eV is the correction for the cell's size, mostly for the ions' polarisation beyond it. The motion and its forces are only those within the cell. By the forces that set off that motion, the phonons' mean energy is 22 meV, and so the Huang–Rhys factor is 25. That makes the band 0.26 eV wide at half its height in the cold, and 0.41 eV at 300 K. The two states' parabolas cross 1.8 eV up, which is the classical barrier to capture without light. Any error in HSE06's gap passes into these energies. This capture is at the level (0/−1), 0.20 eV above the valence-band top and 2.55 eV below the conduction-band bottom. That isn't among the levels above, since the state at a charge of 0 misses being stable by 0.06 eV where it comes nearest. In that state, with one unpaired electron and 64% of the atoms' spin on one Te, it has 3 Te at 2.69 Å, where Cd had 4 Te at 2.83 Å (of which 1 Te is now 3.40 Å away).", "These further numbers aren't settled. A state at a charge of +2 isn't counted, since a carrier is held only weakly or loosely, and a distortion that wasn't calculated might trap it. If it is counted, then by HSE06's own states, at +3, +2, +1, 0 and −1, the uncounted state at a charge of +2 misses being stable by 0.53 eV. The energy of so spread a hole depends on the cell. At its one k-point, the perfect crystal's highest filled level lies 0.29 eV below the valence-band top, and the hole gains up to 0.08 eV by exchange with itself.", "No starting structure put a second hole into the first one's distortion, so a state with two may lie lower than any here, which would deepen its level or add one.", "HSE06 often makes so wide a gap too narrow, by a few tenths of an eV or, in the widest, by over 2 eV, so levels may lie further from one edge or both than is given, and one just inside the true gap may be missed.", "This Li has no valence electron left to give once the defect's charge is −1, so at +1 the further holes are on the host's atoms."], "on DD-RSH-CAM": ["Our DFT code then relaxed the perfect cell and six of the defect's structures in DD-RSH-CAM, on the same lattice but without dispersion forces. The perfect cell's atoms moved by up to 0.01 Å, which gained 0.00 eV, and the defect's structures were given the same moves beforehand. The valence-band top and the gap of 3.36 eV are DD-RSH-CAM's by our DFT code for the crystal's own cell, whose atoms were relaxed likewise, but on a k-mesh and with its symmetry kept. That narrowed the gap by 0.01 eV. DD-RSH-CAM's share of exact exchange falls from 100% at short range to 18% at long range, which is the inverse of the crystal's electronic permittivity, and is half way between at 0.4 Å.", "At each structure's end our DFT code searched for a lower electronic state, with the net spin free. The atoms were held in that search, so it can miss a state that is lower only once they have moved. At a charge of +3 the state that counts is that search's, with opposed moments and no net spin, and lies 0.39 eV below the state with no net spin from which the search began, which is part of its gain on relaxing.", "With r²SCAN+rVV10, VASP also relaxed the states that are stable or nearly so in a larger supercell, of 96 atoms whose images lie 15.8 Å apart, and corrected them likewise. That changed their energies by −0.03 eV at +1, −0.02 eV at 0 and −0.01 eV at −1. DD-RSH-CAM wasn't run in that cell, and its energies at those charges are given the same changes. Any other charge takes the change of the nearest one that was repeated without a trapped carrier. Where its own hole is spread and not trapped, that state takes the change of the one without it.", "As the Fermi level rises through the gap, the defect's charge goes from +1 to −1. (+1/−1) lies 0.57 eV above the valence-band top and 2.79 eV below the conduction-band bottom. It takes more than one electron at once, but there the charge 0 lies 0.07 eV higher, so near that a negative U isn't shown.", "Counting from the valence-band top, the study from r²SCAN+rVV10's energies, in HSE06's gap of 2.8 eV, has (0/−1) at 0.58 eV. That puts (0/−1) 2.17 eV below HSE06's conduction-band bottom. That study's energy at a charge of 0 isn't plain r²SCAN's, whose self-interaction tends to spread a carrier. The trapped hole's energy is taken from its orbital, as calculated in the same structure without that carrier.", "At a charge of −1, it has 4 Te at 2.76 Å, where Cd had 4 Te at 2.84 Å. At a charge of +1, it has 4 Te at 2.61 to 2.82 Å, where Cd had 4 Te at 2.84 Å, and lies 0.5 Å off the site, and 2 Te atoms have moved 1.0 Å off their sites, and two Te have formed a bond of 2.78 Å.", "The defect's own relaxation in DD-RSH-CAM gained 0.44 eV at +3, 0.03 eV at +1, 0.01 eV at 0 and 0.00 eV at −1. With self-interaction taken out, the study in r²SCAN traps a hole 0.58 eV from the valence-band top, at a charge of 0. Methods can differ by half an eV or more on such a carrier, even on one structure.", "The following capture's numbers are only for information, and aren't settled, since one of its two states isn't counted as stable. At a charge of 0 the defect can capture an electron from the conduction-band bottom, which frees 2.86 eV. The atoms then move, by 5.4 amu^½ Å in mass-weighted distance, and give 0.62 eV to phonons, so the emission peaks at 2.24 eV. Of that relaxation, 0.10 eV is the correction for the cell's size, mostly for the ions' polarisation beyond it. The motion and its forces are only those within the cell. By the forces that set off that motion, the phonons' mean energy is 22 meV, and so the Huang–Rhys factor is 28. That makes the band 0.28 eV wide at half its height in the cold, and 0.43 eV at 300 K. The two states' parabolas cross 2.0 eV up, which is the classical barrier to capture without light. Any error in DD-RSH-CAM's gap passes into these energies. This capture is at the level (0/−1), 0.49 eV above the valence-band top and 2.86 eV below the conduction-band bottom. That isn't among the levels above, since the state at a charge of 0 misses being stable by 0.07 eV where it comes nearest. In that state, with one unpaired electron and 67% of the atoms' spin on one Te, it has 3 Te at 2.68 Å, where Cd had 4 Te at 2.84 Å (of which 1 Te is now 3.44 Å away), and lies 0.3 Å off the site.", "These further numbers aren't settled. A state at a charge of +2 isn't counted, since a carrier is held only weakly or loosely, and a distortion that wasn't calculated might trap it. If it is counted, then by DD-RSH-CAM's own states, at +3, +2, +1, 0 and −1, the uncounted state at a charge of +2 misses being stable by 0.34 eV. The energy of so spread a hole depends on the cell. At its one k-point, the perfect crystal's highest filled level lies 0.29 eV below the valence-band top, and the hole gains up to 0.28 eV by exchange with itself.", "No starting structure put a second hole into the first one's distortion, so a state with two may lie lower than any here, which would deepen its level or add one.", "This Li has no valence electron left to give once the defect's charge is −1, so at +1 the further holes are on the host's atoms."]}, "run_times": ["HSE06 single point, with a search for lower states, in our DFT code, 2 runs (48 atoms): 75 to 327 s each on 8 vCPUs (AMD EPYC, Intel Xeon).", "HSE06 relaxation, with a search for lower states, in our DFT code, 8 runs (48 atoms): 196 to 6,031 s each on 8 vCPUs (AMD EPYC, Intel Xeon).", "HSE06 band edges of the host in our DFT code (8 atoms): 6 s on 16 vCPUs (AMD EPYC).", "HSE06 relaxation of the host's own cell in our DFT code (8 atoms): 12 s on 8 vCPUs (Intel Xeon).", "HSE06 band edges of the host in our DFT code (8 atoms): 13 s on 8 vCPUs (Intel Xeon).", "DD-RSH-CAM single point, with a search for lower states, in our DFT code, 2 runs (48 atoms): 246 to 437 s each on 8 vCPUs (Intel Xeon).", "DD-RSH-CAM relaxation, with a search for lower states, in our DFT code, 8 runs (48 atoms): 285 to 2,808 s each on 8 vCPUs (AMD EPYC, Intel Xeon).", "DD-RSH-CAM band edges of the host in our DFT code (8 atoms): 9 s on 16 vCPUs (AMD EPYC).", "DD-RSH-CAM relaxation of the host's own cell in our DFT code (8 atoms): 51 s on 8 vCPUs (Intel Xeon).", "DD-RSH-CAM band edges of the host in our DFT code (8 atoms): 52 s on 8 vCPUs (Intel Xeon).", "HSE06 single point of a reference in our DFT code, 2 runs (1 to 2 atoms): 7 to 17 s each on 8 vCPUs (AMD EPYC).", "r²SCAN+rVV10 single point, with a search for lower states, in our DFT code, 3 runs (48 atoms): 98 to 169 s each on 8 vCPUs (Intel Xeon).", "r²SCAN+rVV10 single point of a reference in our DFT code, 2 runs (1 to 2 atoms): 3 to 4 s each on 8 vCPUs (AMD EPYC)."]}